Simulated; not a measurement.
{"fragment": "Co(cyclo[C(CHCH3)CHCHCHCH])", "formula": "CoC7H8", "face": "Co(0001)", "about": "Part of a network of reactions for the thermal atomic layer deposition of Co on itself. The slab was cut from the crystal at rev-vdW-DF2's lattice (a = 2.478, c = 4.003 Å), and is 6.0 Å thick, with its lowest 50% of atoms held. It's a magnet in rev-vdW-DF2, with up to 1.7 μB on an atom, and the learned potentials that proposed its structures take no spin. In rev-vdW-DF2's tests of this slab with Cl, CO and an adatom, a finer k-mesh than the energies' moved an energy of adsorption by up to 0.02 eV (1.2%), a wider cell (where the site was the same) by 0.01 eV (0.7%), and more held layers by 0.02 eV (0.9%), where the percentages are of those energies' mean size. r²SCAN+rVV10 makes the clean slab a stronger magnet than rev-vdW-DF2 does (1.80 μB an atom against 1.67), and can stand apart on it: counted from CH₄ and H₂, it puts a C atom 0.67 eV higher, against at most 0.13 on the pure metals without spin.", "method": "Plane-wave PAW DFT. rev-vdW-DF2 made the structures and vibrations, from starts that learned potentials proposed, and r²SCAN+rVV10, optB88-vdW and RPBE are single points on those structures. optB88-vdW is close kin to rev-vdW-DF2, so their agreement shows little, and RPBE has no dispersion, so it binds large fragments too weakly. A star marks what is adsorbed. Each fragment is alone in its cell on a clean face, where a film that grows is crowded and rough. Energies are electronic, with no zero-point energy unless they say so. The slab is Co64, with its lowest 32 atoms held, in a cell of 0.85 nm² by 22.5 Å, with a dipole correction. Its k-mesh is 2×2 shifted for structures and 3×3 shifted for energies, which are extrapolated from a Gaussian smearing of 0.2 eV. Each energy had a search for lower electronic states. rev-vdW-DF2's also tested for a magnet, and the other methods have spin only where it found one. Free molecules and solids were relaxed in rev-vdW-DF2 too, in cells and meshes of their own, and each method has one cutoff for them and the slab. Atoms count as bonded within 1.22 times the sum of their covalent radii plus 0.1 Å, and hollows of different stacking aren't told apart. Wavenumbers are with the slab held still, so by the reduced mass the stretch of a bond to one of its atoms is too low, by up to about half where that atom is much the lighter.", "search": "The learned potential PET-MAD relaxed 112 starts, which were made by docking it at random sites. It then tried 96 changes to the lowest. Another learned potential relaxed 144 more starts. DFT relaxed 5 of the proposed structures.", "known_errors": ["Against 9 binding energies of H, O and small molecules on Ru, Rh and Ir, derived from measurements, the mean absolute error was 0.33 eV (29% of the mean size) in rev-vdW-DF2, 0.49 (43%) in r²SCAN+rVV10, 0.33 (29%) in optB88-vdW and 0.29 (25%) in RPBE. In rev-vdW-DF2, all of them were too strong. RPBE's error is mostly that of NH₃ and two alkanes, which it binds too weakly or not at all. In rev-vdW-DF2, 7 differences between them of over 0.2 eV (0.61 on average) were 25% off, and 100% had the right sign. So rev-vdW-DF2 missed our pass mark (0.2 eV and 25%, with differences under 50% off and 85% right in sign). Trends between faces are barely tested. No measured case had a halogen, a precursor or a large ligand, or was on Mo or a compound.", "In all 26 whole reactions that were checked against tabulated enthalpies (of metal halides, carbonyls and RuO₄), all four methods put the way from the gaseous precursor to the film too far uphill, by a mean 1.6 to 1.9 eV a molecule (47% to 57% of the mean size). Their spread doesn't show this error, and how it's shared among the steps is unknown.", "A random 75 early fragments were searched again, about three times as hard and from another seed. In rev-vdW-DF2 that found a state over 0.1 eV lower (3% of a mean formation energy) in 6 of them, by at most 0.8 eV. The larger ones among them had had about 50 to 65 starts on PET-MAD, where later ones have 112."], "first_starts_that_became_something_else_on_PET-MAD": {"Co(CHCHCHCH)(CH3CHC)*": 28, "Co(CH3CHCCHCHCHCH)*": 4, "Co(CH3CHCCHCHCH)(CH)*": 3, "Co(CH3CHCH(CHC)CHCH)*": 1, "others": 1}, "formation_energy_eV": {"reaction": "Co(solid) + 7 CH4(g) → Co(cyclo[C(CHCH3)CHCHCHCH])* + 10 H2(g)", "rev-vdW-DF2": 6.79, "r²SCAN+rVV10": 7.62, "optB88-vdW": 6.85, "RPBE": 9.41, "range": "2.62 eV, 34% of their mean size (0.83 eV without RPBE)", "signs": "agree"}, "in_rev-vdW-DF2": {"bonded": "Co to 4 Co; C to 1 Co (×5)", "bonds_to_the_slab_Å": {"Co1–Co(s)": [2.19, 2.2, 2.52, 2.74], "C8–Co(s)": [2.14], "C9–Co(s)": [2.06], "C11–Co(s)": [2.13], "C13–Co(s)": [2.06], "C15–Co(s)": [2.11]}, "own_bonds_Å": {"Co1–C6": 1.96, "C2–C6": 1.52, "C6–C8": 1.46, "C8–C9": 1.47, "C9–C11": 1.45, "C11–C13": 1.48, "C8–C15": 1.47, "C13–C15": 1.45}, "bader_charge_e": -0.47, "bader_charges_e": {"Co1": 0.19, "C2": 0.02, "C6": -0.16, "C8": -0.1, "C9": -0.14, "C11": -0.18, "C13": -0.16, "C15": -0.15}, "work_function_eV": {"clean": 5.21, "with_it": 3.88}, "d_band_centre_of_the_bonded_atoms_when_clean_eV": -1.39, "moment_of_the_cell_μB": {"clean": 106.89, "with_it": 106.78}, "largest_move_of_a_slab_atom_Å": 0.22, "wavenumbers_cm-1": "59 65 93 104 140 165 188 222 231 257 304 328 426 447 567 578 612 726 750 770 784 810 866 873 927 951 967 1012 1021 1033 1142 1191 1234 1250 1284 1308 1352 1375 1432 1437 2879 2896 2968 2998 3040 3048 3057 3086", "poses_and_their_eV_above_it_on_the_structures_mesh": [["Co to 4 Co; C to 1 Co (×5)", 0.0], ["Co to 3 Co; C to 1 Co (×3); C to 2 Co", 0.03], ["Co to 3 Co; C to 1 Co", 0.08], ["Co to 3 Co; C to 1 Co (×3); C to 2 Co", 0.14], ["Co to 3 Co; C to 1 Co", 0.24]], "structure_Å": "Co1 0.00 0.00 1.70; C2 -1.76 0.66 3.75; H3 -2.30 1.39 3.13; H4 -2.42 0.39 4.60; H5 -0.88 1.16 4.17; C6 -1.38 -0.59 2.96; H7 -0.73 -1.29 3.52; C8 -2.43 -1.29 2.24; C9 -3.81 -0.83 2.08; H10 -4.16 0.10 2.52; C11 -4.67 -1.99 1.93; H12 -5.69 -2.00 2.35; C13 -3.81 -3.20 1.94; H14 -4.15 -4.15 2.37; C15 -2.44 -2.75 2.03; H16 -1.64 -3.38 2.44; Co(s) 1.90 1.09 0.06; Co(s) -1.76 -1.03 0.22; Co(s) 0.75 -1.12 -0.04; Co(s) -0.57 1.19 -0.04; Co(s) -4.30 -1.00 0.08; Co(s) -2.99 -3.24 0.06"}, "notes_on_the_results": {"doubts": ["It has a ring that lies on the slab, and holds its Co by only one carbon, so it's well on the way to splitting."]}, "run_times": ["a search for a fragment's poses with the learned potential PET-MAD (80 atoms): 874 s on 16 vCPUs (AMD EPYC).", "relaxations with a learned potential, and not DFT (80 atoms): 23 s on one shared H100.", "rev-vdW-DF2 relaxation of a slab, 6 runs (64 to 80 atoms): 82 to 1,392 s each on 16 vCPUs (AMD EPYC, Intel Xeon).", "rev-vdW-DF2 single point on a slab, with a search for lower electronic states, 4 runs (64 to 80 atoms): 138 to 385 s each on 16 vCPUs (Intel Xeon).", "r²SCAN+rVV10 single point on a slab, with a search for lower electronic states, 2 runs (64 to 80 atoms): 241 to 554 s each on 16 vCPUs (AMD EPYC).", "optB88-vdW single point on a slab, with a search for lower electronic states, 2 runs (64 to 80 atoms): 277 to 360 s each on 16 vCPUs (Intel Xeon).", "RPBE single point on a slab, with a search for lower electronic states, 2 runs (64 to 80 atoms): 124 to 291 s each on 16 vCPUs (AMD EPYC, Intel Xeon).", "rev-vdW-DF2 force constants of an adsorbate by finite differences in the DFT code, 3 runs (80 atoms): 790 to 1,425 s each on 16 vCPUs (AMD EPYC, Intel Xeon)."]}